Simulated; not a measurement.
{"formula": "RbNiUSe3", "space_group": "Cmcm", "property": "magnetic ground state among collinear orders", "method": {"name": "r²SCAN+rVV10", "program": "dft", "known_error": "On compounds of Ce, Yb and the actinides in our tests, it told rightly whether a magnet has a net moment or is an antiferromagnet in 29 of 41, and gave moments to 30 of 43 that have no magnetic order. Its competing phases and elements may have used any of our builds. Put on one zero, their energies agreed within 0.13 meV per atom in nine of ten, but about one magnetic run in fifty ended in another state."}, "notes": ["The moments are spins alone, and a site's is that within a sphere whose radius is about 0.4 of its atom's shortest bond.", "A label such as Se1 counts that element's sites, in the structure's order.", "The values with spin–orbit coupling rest on a further run, with no atom moved and the spins started along c. All the others leave it out. A small change in an actinide's spin doesn't show that the coupling matters little.", "The polarisation is averaged over about 0.1 eV.", "A partly filled 5f shell has several states in r²SCAN, and a calculation can end in one that is up to 0.1 eV per atom above the lowest, with another gap and another ranking of the magnetic orders.", "The moments on uranium are the spins alone, without the orbital moment, which opposes the spin and is usually as large or larger. The real moments on uranium, and their order, may be quite different, or they may vanish.", "Without a U, r²SCAN+rVV10 can turn an insulating sulfide or selenide with moments into a metal, as r²SCAN did GaV₄S₈ in our tests, though most such metals had no gap in HSE06 either.", "r²SCAN+rVV10 can give a metal moments that are too large, or that the real one lacks, and can choose the wrong order."], "caution": "Some of these results are doubtful; see the notes after them.", "structure": {"cell": {"a": 4.018, "b": 14.953, "c": 10.625}, "sites": [["Rb", "4c", 0, 0.2591, 0.25], ["Ni", "4c", 0, 0.5333, 0.25], ["U", "4a", 0, 0, 0], ["Se", "4c", 0, 0.9434, 0.25], ["Se", "8f", 0, 0.3749, 0.5648]], "relaxed_in": "r²SCAN+rVV10", "starting_structure": "a calculated one from the Open Quantum Materials Database"}, "values": {"magnetic_order": "ferrimagnetic", "kind_of_order_is_decided_in_this_method": false, "net_moment_μB_per_formula_unit": 1.0, "magnetisation_T": 0.073, "site_moments_μB": {"Ni": -0.84, "U": 1.95, "Se1": -0.1, "Se2": -0.08}, "spin_polarisation_at_fermi_level_percent": 100, "whole_band_gap_of_the_insulating_spin_eV": 1.52, "with_spin_orbit": {"sizes_of_spin_moments_μB": {"Ni": 0.78, "U": 1.78}, "net_spin_moment_μB_per_formula_unit": 0.91}, "without_it_on_the_same_k_points": {"sizes_of_spin_moments_μB": {"Ni": 0.83, "U": 1.94}, "net_spin_moment_μB_per_formula_unit": 1.0}, "list_of_orders": [{"order": "spins opposed in all of the Ni–U pairs at 3.37 Å, none of the U–U pairs at 5.31 Å, none of the Ni–Ni pairs at 5.40 Å and none of the Ni–U pairs at 7.47 Å", "energy_meV_per_magnetic_atom": -0.3}, {"order": "the ground state's order (spins opposed in all of the Ni–U pairs at 3.37 Å, none of the U–U pairs at 5.31 Å, none of the Ni–Ni pairs at 5.40 Å and all of the Ni–U pairs at 7.47 Å)", "energy_meV_per_magnetic_atom": 0}, {"order": "spins opposed in half of the Ni–U pairs at 3.37 Å, all of the U–U pairs at 5.31 Å, none of the Ni–Ni pairs at 5.40 Å and half of the Ni–U pairs at 7.47 Å (0.6 μB on Ni)", "energy_meV_per_magnetic_atom": 30}]}, "ground_state": {"method": "r²SCAN+rVV10", "program": "dft", "energy_above_hull_meV_per_atom": 0}, "notes_on_the_results": {"notes": ["By their coarse meshes of k-points, the list's energies can be several meV off.", "The magnetic order is undecided, since the lowest states are too close to rank with confidence. One of them has opposed spins and no net moment, and the values are for another. Spins are opposed in all of the Ni–U pairs at 3.37 Å and in none of the Ni–Ni pairs at 4.02 Å. The pairs that Se bridges at over 140° are U–Se–U at 5.31 Å (145°), all parallel.", "No state is clearly lower than this one, of those found from 13 collinear starts. The list's distances and energies, per Ni or U atom, are from rougher runs with fewer k-points, on the structure relaxed from parallel spins. With the two compared states relaxed and with the full k-points, the lowest of them lies 0.2 meV per Ni or U atom below this state, which is too little to count. Some spins of a parallel start turned over by themselves, so there is no relaxed parallel state to compare with. The list leaves out further states, from +25 up.", "It is a half-metal, with its gap in the minority spin. r²SCAN puts the filled 5f levels of uranium too high and the empty ones too low, which can close a gap, and then makes its magnetic order and spin polarisation unreliable."]}}